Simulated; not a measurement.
{"formula": "Sc2O3", "space_group": "C2/m", "property": "Seebeck coefficient against doping and temperature", "of": {"carriers": "holes"}, "method": {"name": "Boltzmann equation at a constant relaxation time, on HSE06's bands with spin–orbit coupling, as our own script fitted them to its levels and r²SCAN's", "program": "The DFT code and BoltzTraP2 26.3.1"}, "notes": ["BoltzTraP2 interpolated the bands from 191 k-points that symmetry leaves distinct, and misses further points near the edges by about 1 meV.", "Each mass is that of one parabolic band with as many holes and the same conductivity or Seebeck coefficient.", "The values without an axis are for grains of all orientations side by side. In so low a symmetry the axes are the conductivity's principal ones, which are found anew at each doping and temperature.", "While one sign of carrier conducts, the coefficient depends on how the relaxation time changes with energy, and not on its length. The second set of values has scattering in proportion to the density of states, which in doped crystals missed measurements by more, nearly always falling short, and sometimes had the wrong sign.", "Doping only moves the Fermi level in the static crystal's bands, which is crude at 10²¹ per cm³. Phonon drag and polarons are left out, and whether the crystal can be so doped or so heated isn't calculated.", "The remaining notes are on the crystal's structure and ground state.", "The gap in r²SCAN is typically 20 to 30% too narrow, by our tests."], "caution": "Some of these results are doubtful; see the notes after them.", "values": {"net_doping_per_cm3": [1e+18, 1e+19, 1e+20, 1e+21], "seebeck_coefficient_microvolt_per_K": {"300 K": [593, 396, 214, 94], "600 K": [725, 527, 333, 167], "900 K": [796, 598, 401, 217]}, "seebeck_coefficient_with_scattering_by_density_of_states_microvolt_per_K": {"300 K": [507, 311, 133, 14], "600 K": [622, 424, 232, 75], "900 K": [697, 499, 303, 129]}, "seebeck_coefficient_by_axis_microvolt_per_K": {"best conducting": {"300 K": [585, 388, 203, 73], "600 K": [700, 502, 309, 177], "900 K": [806, 607, 410, 224]}, "second": {"300 K": [597, 401, 220, 106], "600 K": [737, 539, 345, 144], "900 K": [773, 575, 379, 200]}, "third": {"300 K": [610, 413, 232, 117], "600 K": [756, 558, 364, 190], "900 K": [818, 620, 422, 230]}}, "conductivity_over_relaxation_time_1e18_per_ohm_m_s": {"300 K": [0.015, 0.15, 1.4, 10], "600 K": [0.011, 0.11, 1.1, 9.1], "900 K": [0.0087, 0.087, 0.86, 7.8]}, "conductivity_over_relaxation_time_by_axis_1e18_per_ohm_m_s": {"best conducting": {"300 K": [0.022, 0.22, 2.1, 13], "600 K": [0.014, 0.14, 1.4, 11], "900 K": [0.01, 0.1, 1.0, 9.6]}, "second": {"300 K": [0.016, 0.15, 1.5, 12], "600 K": [0.012, 0.12, 1.2, 10], "900 K": [0.01, 0.1, 0.99, 8.5]}, "third": {"300 K": [0.007, 0.069, 0.68, 6.1], "600 K": [0.0063, 0.063, 0.63, 5.9], "900 K": [0.0057, 0.057, 0.57, 5.4]}}, "fermi_level_below_the_valence_band_top_eV": {"300 K": [-0.11, -0.05, 0.02, 0.13], "600 K": [-0.3, -0.18, -0.05, 0.09], "900 K": [-0.51, -0.33, -0.15, 0.04]}, "conductivity_mass_in_electron_masses": {"300 K": [1.9, 1.9, 2.0, 2.7], "600 K": [2.6, 2.6, 2.6, 3.1], "900 K": [3.2, 3.2, 3.3, 3.6]}, "seebeck_mass_in_electron_masses": {"300 K": [2.2, 2.2, 2.3, 3.4], "600 K": [3.0, 3.0, 3.1, 3.6], "900 K": [3.5, 3.5, 3.5, 3.7]}, "highest_power_factor_over_relaxation_time_1e10_W_per_m_K2_s": {"300 K": 9.4, "600 K": 25, "900 K": 37}, "doping_at_that_power_factor_per_cm3": {"300 K": 1e+21, "600 K": 1e+21, "900 K": 1e+21}, "seebeck_coefficient_at_that_power_factor_microvolt_per_K": {"300 K": 94, "600 K": 167, "900 K": 217}, "with_a_coefficient_of_at_least_100_microvolt_per_K": {"highest_power_factor_over_relaxation_time_1e10_W_per_m_K2_s": {"300 K": 9.1}, "doping_at_that_power_factor_per_cm3": {"300 K": 8e+20}, "seebeck_coefficient_at_that_power_factor_microvolt_per_K": {"300 K": 100}}, "gap_of_these_bands_eV": 5.23}, "structure": {"cell": {"a": 13.244, "b": 3.192, "c": 7.995, "beta": 100.61}, "sites": [["Sc", "4i", 0.1358, 0, 0.4867], ["Sc", "4i", 0.1917, 0, 0.1365], ["Sc", "4i", 0.4689, 0, 0.184], ["O", "2a", 0, 0, 0], ["O", "4i", 0.033, 0, 0.6586], ["O", "4i", 0.2907, 0, 0.3785], ["O", "4i", 0.3263, 0, 0.0349], ["O", "4i", 0.3741, 0, 0.7206]], "relaxed_in": "r²SCAN", "starting_structure": "a calculated one from the Open Quantum Materials Database"}, "ground_state": {"method": "r²SCAN", "program": "dft", "energy_above_hull_meV_per_atom": 66, "magnetic_order": "none"}, "notes_on_the_results": {"notes": ["The bands are r²SCAN's, corrected by a fit to HSE06's own levels at 43 k-points. Near the edges the fit misses a point that is left out of it by about 6 meV, on average.", "The bands have a gap of 5.23 eV, against a gap of 4.05 eV in r²SCAN with spin–orbit coupling.", "Within 0.3 eV of their top, the valence bands have maxima at Γ (one valley), at Γ (one valley, 0.16 eV lower) and at the zone-boundary point k = (0, 0, 0.5) (one valley, 0.21 eV lower). Here k is in the reciprocal axes of the conventional cell. Valleys with a barrier of under 15 meV between them count as one.", "The highest power factor is sought among the dopings of 10¹⁷ to 10²¹ per cm³ that give the coefficient the carriers' own sign, and leave the Fermi level within 0.5 eV of the gap. At 300, 600 and 900 K it is still rising at one of those limits. At 300 K its coefficient is under 100 μV/K in size, so the carriers' own conduction of heat would leave a poor thermoelectric.", "The remaining notes are on the crystal's structure and ground state.", "The crystal lies 66 meV per atom above another structure of this formula, a measured one (COD 4501808) in space group Ia-3."], "on_the_method": {"known_error": "In our only tests with gaps over 1 eV in r²SCAN, on three oxides and TiCoSb, whose gaps reach 2.2 eV, it fell short of all 14 measured coefficients, typically by a third."}}, "run_times": {"this_property": ["r²SCAN+SOC single point with band energies, 5 runs (15 atoms, 60 k-points): from 10 s (bands at 13 k-points) to 22 s (bands at 66 k-points) on 16 vCPUs (AMD EPYC), summing to 86 s.", "Gaussian-process model of a hybrid's correction to the bands, 3 runs: 1 to 3 s each on 4 vCPUs (AMD EPYC), summing to 6 s.", "HSE06+SOC single point with band energies, 2 runs (15 atoms, 36 k-points, light settings): 83 s (bands at 18 k-points) and 2.0 min (bands at 12 k-points) on 16 vCPUs (AMD EPYC).", "BoltzTraP2, band interpolation and Boltzmann transport (15 atoms, 12 bands, 191 irreducible k-points): 6 s on 4 vCPUs (AMD EPYC).", "BoltzTraP2, band interpolation and search for valleys (15 atoms, 12 bands, 191 irreducible k-points): 3 s on 4 vCPUs (AMD EPYC).", "Together these used 78 vCPU-minutes."]}}